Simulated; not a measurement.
{"formula": "Rb3BS3", "space_group": "P2_1/c", "property": "effective masses", "method": {"name": "r²SCAN+rVV10 without spin–orbit coupling or phonons, as the bare bands' conductivity masses, averaged over each edge's carriers at 300 K", "program": "The DFT code and BoltzTraP2 26.3.1"}, "notes": ["A carrier's mass is the harmonic mean over directions.", "The distance to the next band is the least at one k-point, among the states within 0.1 eV of the edge.", "Coordinates of k are in the reciprocal axes of the conventional cell.", "The remaining notes are on the crystal's structure and ground state.", "The gap in r²SCAN+rVV10 is typically 20 to 30% too narrow, by our tests."], "caution": "Some of these results are doubtful; see the notes after them.", "values": {"electron_mass_mₑ": 3.7, "electron_masses_by_direction_mₑ": {"along b": 2.3, "at 3° from a": 3.4, "at 3° from the normal to the ab plane": 11}, "electron_density_of_states_mass_mₑ": 8.1, "effective_density_of_conduction_states_at_300_K_per_cm3": 5.8e+20, "conduction_bottom_at": "zone-boundary point k = (0.5, 0.5, −0.5)", "distance_to_the_next_conduction_band_eV": 0.0, "hole_mass_mₑ": 6.7, "hole_masses_by_direction_mₑ": {"at 13° from a": 3.6, "along b": 10, "at 13° from the normal to the ab plane": 13}, "hole_density_of_states_mass_mₑ": 9.5, "effective_density_of_valence_states_at_300_K_per_cm3": 7.3e+20, "valence_top_at": "near k = (0.18, 0.02, −0.23)", "distance_to_the_next_valence_band_eV": 0.0}, "structure": {"cell": {"a": 10.107, "b": 6.345, "c": 13.029, "beta": 103.33}, "sites": [["Rb", "4e", 0.0364, 0.222, 0.3588], ["Rb", "4e", 0.2574, 0.6494, 0.4931], ["Rb", "4e", 0.4009, 0.0619, 0.2996], ["B", "4e", 0.2331, 0.1199, 0.6274], ["S", "4e", 0.0827, 0.2136, 0.1179], ["S", "4e", 0.2814, 0.5735, 0.2349], ["S", "4e", 0.3409, 0.1536, 0.5334]], "relaxed_in": "r²SCAN+rVV10", "starting_structure": "a measured one from the Crystallography Open Database"}, "ground_state": {"method": "r²SCAN+rVV10", "program": "dft", "energy_above_hull_meV_per_atom": 0, "magnetic_order": "none"}, "notes_on_the_results": {"notes": ["Two bands meet at the conduction bottom.", "The remaining notes are on the crystal's structure and ground state.", "Learned potentials relaxed some other structures of this formula and put them higher, and DFT didn't calculate them, so one may still be lower."], "on_the_method": {"known_error": "We have no test on bands as narrow as its electrons' and holes', whose masses depend strongly on the functional, and whose real carriers often hop as small polarons."}}, "run_times": {"this_property": ["r²SCAN+rVV10 single point with band energies, 7 runs (28 atoms, 12 k-points): from 9 s (bands at 2 k-points) to 63 s (bands at 320 k-points) on 16 vCPUs (AMD EPYC), summing to 4.4 min.", "BoltzTraP2, band interpolation and Boltzmann transport (28 atoms, 8 bands, 583 irreducible k-points): 17 s on 4 vCPUs (AMD EPYC).", "Together these used 72 vCPU-minutes."]}}